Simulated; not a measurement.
{"formula": "AlN", "space_group": "P6_3mc", "property": "a first look at the mean thermal expansion and, from orthorhombic up, each axis's", "method": {"name": "quasi-harmonic phonons in a learned potential, starting from the crystal as relaxed in r²SCAN", "program": "the learned potential PET-MAD", "settings": {"potential": "PET-MAD"}, "run_in": "PET-MAD", "by_quantity": ["bulk modulus: PET-MAD, Reuss's bound at 300 K, on a structure that the potential relaxed and DFT didn't", "Grüneisen parameter: PET-MAD, quasi-harmonic to first order, on a structure that the potential relaxed and DFT didn't, at 300 K", "heat capacity: PET-MAD, quasi-harmonic to first order, at constant pressure, on a structure that the potential relaxed and DFT didn't, at 300 K", "linear thermal expansion: PET-MAD, quasi-harmonic to first order, on a structure that the potential relaxed and DFT didn't, at 300 K; a mean over directions", "mean linear thermal expansion: PET-MAD, quasi-harmonic to first order, on a structure that the potential relaxed and DFT didn't; a mean over directions"], "in_general": "The potential, not DFT, relaxes the crystal, whose phonons are calculated with it pulled and pushed. Grüneisen's relation gives the expansion, at the volume of 0 K. A potential's phonons can change erratically with strain. Which axis expands most is often wrong. The potential gives the forces and stresses. Our own scripts relax the crystal and take its compliance and force constants by finite differences, phonopy interpolates those, and the scripts sum over the modes.", "caveats": ["This first-order formula was chosen here over the full quasi-harmonic one because it matched measured expansions better, and this crystal may have been among those compared."]}, "caution": "Some of these results are doubtful; see the notes after them.", "values": {"mean_linear_thermal_expansion_at_300_K_by_a_learned_potential_in_10⁻⁶/K": 3.9, "mean_linear_thermal_expansion_from_300_to_1000_K_by_a_learned_potential_in_10⁻⁶/K": 6.1, "mean_Grüneisen_parameter_at_300_K_by_a_learned_potential": 0.9, "thermal_pressure_coefficient_at_300_K_by_a_learned_potential_in_MPa/K": 2.18, "Reuss_bulk_modulus_at_300_K_by_a_learned_potential_in_GPa": "184.7 (and 193.1 at 0 K without vibrations)", "heat_capacity_at_constant_pressure_at_300_K_by_a_learned_potential_in_J/(K·mol_of_atoms)": 15.4, "thermal_expansion_along_a_at_300_K_by_a_learned_potential_in_10⁻⁶/K": 4.4, "thermal_expansion_along_b_at_300_K_by_a_learned_potential_in_10⁻⁶/K": 4.4, "thermal_expansion_along_c_at_300_K_by_a_learned_potential_in_10⁻⁶/K": 2.8}, "structure": {"cell": {"a": 3.107, "c": 4.978}, "sites": [["Al", "2b", "1/3", "2/3", 0], ["N", "2b", "1/3", "2/3", 0.3816]], "relaxed_in": "r²SCAN", "starting_structure": "a measured one from the Crystallography Open Database"}, "notes_on_the_results": {"notes": ["Thermal expansion, quasi-harmonic to first order, in the learned potential PET-MAD, which learned r²SCAN. The potential itself relaxed the crystal, to 10.41 Å³ per atom, and every value here is for that structure, which DFT didn't relax. The phonons are on a dense mesh, with the crystal pulled and pushed a little. The axes are those of its cell in P6_3mc, with a = 3.11 and c = 4.98 Å. The values along them are very unsure: the length of our pulls alone can part two equivalent directions by 10 × 10⁻⁶/K, as it did when hcp Zr was treated as orthorhombic. It leaves out electrons, spins, defects, melting and other changes of phase, and any anharmonicity beyond the modes' shift with strain.", "At 300 K the mean linear coefficient is 3.9 × 10⁻⁶/K: 4.4 across c and 2.8 along c. The mean coefficient is 0.3 at 100 K, 2.1 at 200 K, 5.1 at 400 K, 5.8 at 500 K, 6.5 at 700 K, 7.0 at 1000 K and 7.1 at 1300 K, and averages 6.1 from 300 to 1000 K. The modes and the stiffness are kept as at 0 K, so a real crystal's coefficient usually rises further when hot.", "At 300 K the coefficient is the mean Grüneisen parameter, 0.90, times the heat capacity, 2.42 J/(K cm³), over three times the bulk modulus, 185.7 GPa by Reuss's bound, all at the volume that zero-point motion gives at 0 K. The first two multiply to the thermal pressure coefficient, by which the pressure rises at fixed volume: 2.18 MPa/K.", "The lowest third of the modes, at 283 cm⁻¹ on average and with 76% of their kinetic energy on Al, have a Grüneisen parameter of 0.36, and add 0.7 × 10⁻⁶/K to the mean coefficient. For the middle third (555 cm⁻¹, 56% on Al) those are 1.33 and 1.8, and for the highest (711 cm⁻¹, 82% on N) 1.42 and 1.4.", "If the cell were held, the thermal pressure would grow by 2.40 across c and 1.80 along c, in MPa/K. The compliances that turn that into strain, at the volume of 0 K, are S₁₁ + S₁₂ = 2.31, S₁₃ = −0.61 and S₃₃ = 3.21 per TPa.", "Zero-point motion changes the static crystal's volume by +0.95%, and warming to 300 K by a further +0.13%. That takes the bulk modulus from the static crystal's 193.1 GPa to 184.7. The heat capacity at 300 K is 15.3 J/(K·mol of atoms) at constant volume, and 15.4 at constant pressure."], "on_the_method": {"caveats": ["The phonons are on a dense mesh, with the crystal pulled and pushed a little. The axes are those of its cell in P6_3mc, with a = 3.11 and c = 4.98 Å. The values along them are very unsure: the length of our pulls alone can part two equivalent directions by 10 × 10⁻⁶/K, as it did when hcp Zr was treated as orthorhombic. It leaves out electrons, spins, defects, melting and other changes of phase, and any anharmonicity beyond the modes' shift with strain."]}}, "run_times": {"this_calculation": ["The learned potential PET-MAD, relaxation (4 atoms): 19 s on 4 vCPUs (AMD EPYC).", "The learned potential PET-MAD, relaxation, and quasi-harmonic phonons in supercells (4-atom unit cell): 1.7 min on 4 vCPUs (AMD EPYC).", "Together these used 8.1 vCPU-minutes."]}}